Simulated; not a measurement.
{"material": "amorphous Si₅₇Al₁₈B₁₈P₇ oxide", "family": "silicate glasses and oxynitrides", "design": {"base": "Si", "second": "Al", "second_percent": 18, "third": "B", "third_percent": 18, "fourth": "P", "fourth_percent": 7, "nitrogen": 0}, "nominal_atomic_percent": {"Al": 6.3, "B": 6.3, "O": 64.97, "P": 2.45, "Si": 19.96}, "method": "The learned potential PET-MAD-S 1.6 cooled 6 melts of about 100 atoms (starting temperature 4100 to 4500 K) at 110 to 120 K/ps, with its pressure corrected to DFT's, to 45% of their starting temperature, and then to 300 K in a few ps. r²SCAN+rVV10 then relaxed each glass's atoms and volume at 0 K. Springs kept the hot anions from pairing. So fast a quench leaves more disorder than a real glass has, and the composition may really crystallise or unmix. VASP then calculated the cells in r²SCAN+rVV10 at one k-point, without spin. A cell counts as relaxed if no force is over 0.15 eV/Å. A learned potential proposes how the ions follow a strain or a field, and directions in which it slides are pinned. That can leave one cell's modulus a fifth too high. The moduli are Voigt's averages, an upper bound. Neighbours are counted within 1.32 times the cation's usual distance to its three nearest anions, and their means are over the cations. The mean bond length averages each kind of bond's median. The formation energy is from the elements' crystals and molecules, whose runs had their own cutoff and k-meshes, with no correction. The electrons' responses are plain r²SCAN's. The spectrum is of independent electrons on a finer mesh, with the empty bands raised by HSE06's shift. Tauc's line is fitted where α is 30,000 to 200,000 per cm, and no gap is given where it ends well below the cells' lowest transitions. The index is at 633 nm, from ε∞ in a finite field, with that spectrum's dispersion.", "check_against_measurements": {"summary": "Against measurements on dense films and bulk glasses of oxides and oxynitrides, this method's mean error, and its root-mean-square error in a change, were: density 1% low and 5% (45 cases); Young's modulus 18% low and 21% (29 cases); index 1% high and 3% (34 cases); dielectric constant κ 3% low and 37% (76 cases); Tauc gap 13% low and 23% (31 cases, and 1 with no value). Over amorphous materials of all sorts, they were 1% high and 2% for 50 bond lengths, and 1% high and 13% for 53 coordination numbers. No formation energy or thermal conductivity was compared.", "properties": {"density": {"bar": "met", "least_change_taken_as_resolved": "12%"}, "Young's modulus": {"bar": "missed, with an error in a change of 21% (23% among films), against a bar of 11% and 64% for predicting no change", "least_change_taken_as_resolved": "26%"}, "refractive index": {"bar": "missed, with an error in a change of 4.1% among films, against a bar of 3.5% and 19% for predicting no change", "least_change_taken_as_resolved": "7%"}, "dielectric constant κ": {"bar": "missed, with an error in a change of 37% (45% among films), against a bar of 15% and 90% for predicting no change", "least_change_taken_as_resolved": "57%"}, "Tauc gap": {"bar": "missed, with an error in a change of 23%, against a bar of 9% and 39% for predicting no change", "least_change_taken_as_resolved": "26%"}, "mean bond length": {"bar": "missed, with an error in a change of 2.7% among films, against a bar of 2% and 22% for predicting no change", "least_change_taken_as_resolved": "4%"}, "mean coordination number": {"bar": "missed, with an error in a change of 13% (15% among films), against a bar of 10% and 69% for predicting no change", "least_change_taken_as_resolved": "17%"}}}, "density_g_per_cm3": {"mean": 2.204, "standard_error": 0.022, "cells": 6}, "youngs_modulus_gpa": {"mean": 56.508, "standard_error": 2.493, "cells": 6}, "refractive_index": {"mean": 1.474, "standard_error": 0.005, "cells": 4}, "static_dielectric_constant": {"mean": 3.971, "standard_error": 0.062, "cells": 4}, "tauc_gap_ev": {"mean": 7.452, "standard_error": 0.036, "cells": 4}, "mean_coordination": {"mean": 3.824, "standard_error": 0.009, "cells": 6}, "mean_bond_length_angstrom": {"mean": 1.601, "standard_error": 0.002, "cells": 6}, "formation_energy_ev_per_atom": {"mean": -2.869, "standard_error": 0.006, "cells": 6}, "reuss_lower_bound_on_youngs_modulus_gpa": 42.648, "neighbours": {"Al": {"O": {"number": 4.026, "median_distance_angstrom": 1.745}}, "B": {"O": {"number": 3.0, "median_distance_angstrom": 1.367}}, "O": {"Al": {"number": 0.393, "median_distance_angstrom": 1.745}, "B": {"number": 0.293, "median_distance_angstrom": 1.367}, "P": {"number": 0.144, "median_distance_angstrom": 1.526}, "Si": {"number": 1.234, "median_distance_angstrom": 1.62}}, "P": {"O": {"number": 4.0, "median_distance_angstrom": 1.526}}, "Si": {"O": {"number": 4.0, "median_distance_angstrom": 1.62}}}, "spectrum": {"note": "Near and below the gap it includes the defect states that so fast a quench leaves.", "photon_energy_ev": [6.5, 7.0, 7.5, 8.0, 8.5, 9.0, 9.5, 10.0, 10.5], "epsilon_2": [0.006, 0.011, 0.037, 0.089, 0.199, 0.373, 0.694, 1.027, 1.395]}, "notes_on_the_results": {"remarks": ["HSE06's highest filled and lowest empty levels at Γ, which may be a defect's, lie 6.12, 6.27, 5.20, 6.02 eV apart in the cells. It puts the six levels on each side of the gap 1.13 eV further apart, on average, than r²SCAN does.", "Tauc's line is fitted to the cells' mean r²SCAN spectrum of independent electrons, raised by that much, where α is 30,000 to 200,000 cm⁻¹. α first reaches 10,000 cm⁻¹ at 7.60 eV and 100,000 cm⁻¹ at 9.05 eV.", "The cells' own indices are 1.477, 1.468, 1.488, 1.465, and those cells' mean density is 2.201 g/cm³."]}, "run_times": ["melt and quench on the learned potential PET-MAD-S 1.6 (with VASP's single points, to correct its pressure), 6 runs (97 to 103 atoms): 5,346 to 6,908 s each on 4 vCPUs (AMD EPYC).", "r²SCAN+rVV10 relaxation in VASP, 6 runs (97 to 103 atoms): 314 to 917 s each on 16 vCPUs (AMD EPYC).", "r²SCAN response to a field in VASP, 4 runs (97 to 103 atoms): 1,144 to 1,418 s each on 16 vCPUs (AMD EPYC).", "r²SCAN response to a field in VASP (again, by damped steps, as the Born charges had missed their sum rule), 4 runs (97 to 103 atoms): 1,527 to 3,704 s each on 16 vCPUs (AMD EPYC).", "r²SCAN+rVV10 force constants in VASP, 4 runs (97 to 103 atoms): 449 to 873 s each on 16 vCPUs (AMD EPYC).", "r²SCAN+rVV10 elastic constants in VASP, 6 runs (97 to 103 atoms): 696 to 1,535 s each on 16 vCPUs (AMD EPYC, Intel Xeon).", "HSE06 levels in VASP, 4 runs (97 to 103 atoms): 148 to 195 s each on 16 vCPUs (AMD EPYC, Intel Xeon).", "r²SCAN optical spectrum in VASP, 4 runs (97 to 103 atoms): 435 to 654 s each on 16 vCPUs (AMD EPYC, Intel Xeon)."]}